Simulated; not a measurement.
{"formula": "MgHg2S3", "space_group": "Cmc2_1", "property": "point defect", "of": {"defect": "Hg on Mg's site"}, "method": {"name": "HSE06 supercell at one k-point, with the atoms held where r²SCAN+rVV10 left them after a search in PBEsol, and corrected for its size", "program": "VASP 6.6.1, with our DFT code for the band gap and the permittivities, and pydefect 0.10.1 for the correction"}, "notes": ["Charges from +4 to −2 were calculated, in a supercell of 48 atoms whose images lie 9.8 Å apart. There, at one mean-value k-point, away from Γ, VASP relaxed 23 defect structures with PBEsol, and then, with r²SCAN+rVV10, the best at each charge that the defect held. A relaxation stops, often at its first step in the second functional, once it is predicted to gain under 4 meV more in the first or 8 meV in the second, and that gain is counted. One that runs out of steps may have up to 50 meV left. The size correction (after Kumagai and Oba) uses a static permittivity of 12.3 to 14.3 by axis.", "An electron that might trap itself beside it wasn't sought. Only the nearest neighbours are listed, so longer bonds may be left out.", "The remaining notes are on the crystal's structure and ground state.", "Without spin–orbit coupling, a narrow gap in r²SCAN+rVV10 of a compound of Sb, Te, Hg or Tl can be too wide as well as too narrow."], "structure": {"cell": {"a": 12.297, "b": 7.113, "c": 6.719}, "sites": [["Mg", "4a", 0, 0.1656, 0], ["Hg", "8b", 0.1652, 0.3282, 0.4989], ["S", "4a", 0, 0.1514, 0.3625], ["S", "8b", 0.1608, 0.3306, 0.8799]], "relaxed_in": "r²SCAN+rVV10", "starting_structure": "a calculated one from the Alexandria database"}, "values": {"host_band_gap_eV": 1.75, "stable_charges": [0], "transition_levels": []}, "ground_state": {"method": "r²SCAN+rVV10", "program": "our DFT code", "energy_above_hull_meV_per_atom": 53, "magnetic_order": "none"}, "notes_on_the_results": {"notes": ["VASP then ran HSE06 on three of the defect's structures and on the perfect cell, with the atoms held. Those are the states that were stable in r²SCAN or might become so, and the hybrid hasn't tested any other charge. The valence-band top is the perfect cell's highest level, moved by r²SCAN's step from its k-point to the true top, and the gap of 1.8 eV is HSE06's by our DFT code. These values leave out spin–orbit coupling, which narrows the ground state's gap by 0.03 eV.", "The defect is neutral at every Fermi level, with no level found in the gap. No positive state was found to be stable in the gap (though the crossing (+2/0) lies only 0.18 eV inside the valence band). No negative state was found to be stable in the gap.", "Counting from the valence-band top, the study from r²SCAN+rVV10's energies, in the same gap, has no level in the gap.", "At a charge of 0, it has 4 S at 2.55 Å, where Mg had 4 S at 2.44 Å."], "on_the_method": {"known_error": "This sort of defect wasn't checked systematically, but donors' levels deeper than 0.1 eV were 0.3 eV from measured ones on average, and anion vacancies' 0.5 eV."}}, "run_times": {"this_property": ["Our DFT code, r²SCAN single point, 2 runs (12 atoms): 12 s (36 k-points) and 14 s (128 k-points) on 4 vCPUs (AMD EPYC).", "Our DFT code, r²SCAN single point with band energies, 2 runs (12 atoms, 36 k-points): 11 s (bands at 4 k-points) and 29 s (bands at 57 k-points) on 4 vCPUs (AMD EPYC).", "Our DFT code, HSE06 single point (12 atoms, 64 k-points): 79 s on 16 vCPUs (AMD EPYC).", "Our DFT code, r²SCAN single point with band energies (12 atoms, 64 k-points, bands at 4 k-points): 18 s on 4 vCPUs (AMD EPYC).", "Our DFT code, r²SCAN DFPT Γ-point phonons, permittivity and Born charges with their ground state (12 atoms, 96 k-points, 288-point k-mesh for the density and further k-points of its own for the field's response): 2.7 min on 16 vCPUs (AMD EPYC).", "pydefect, finite-size charge corrections, 24 runs: 2 to 3 s each on 4 vCPUs, summing to 55 s.", "Its runs, timed or not, include those on the perfect crystal, and the semilocal search for the defect's structures."]}}